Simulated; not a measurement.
{"formula": "CaMg2MoN4", "space_group": "Pmn2_1", "property": "band gap under pressure", "method": {"name": "r²SCAN, from cells of slightly less and more volume with the shape and atoms relaxed, at 0 K", "program": "dft", "known_error": "In our tests of r²SCAN on nine mostly stiff crystals without moments, the gap's dE/d ln V was on average 1.0 eV from the measured one and its dE/dP 7 meV per GPa, though a soft crystal's error per GPa can be many times that."}, "notes": ["The remaining notes are on the crystal's structure and ground state.", "The gap in r²SCAN is typically 20 to 30% too narrow, by our tests."], "structure": {"cell": {"a": 7.186, "b": 5.843, "c": 5.317}, "sites": [["Ca", "2a", 0, 0.1676, 0], ["Mg", "4b", 0.2464, 0.3306, 0.4831], ["Mo", "2a", 0, 0.8128, 0.4731], ["N", "2a", 0, 0.1317, 0.5379], ["N", "2a", 0, 0.7837, 0.1267], ["N", "4b", 0.2117, 0.6689, 0.5936]], "relaxed_in": "r²SCAN", "starting_structure": "a calculated one from the Alexandria database"}, "values": {"gap_slope_with_pressure_meV_per_GPa": 21.9, "gap_slope_with_log_volume_eV": -2.43, "least_direct_gap_slope_with_log_volume_eV": -2.81, "hydrostatic_bulk_modulus_GPa": 111}, "ground_state": {"method": "r²SCAN", "program": "dft", "energy_above_hull_meV_per_atom": 1, "band_gap_eV": 3.34, "magnetic_order": "none"}, "notes_on_the_results": {"notes": ["With 2% less and more volume (steps of 0.02 in ln V), and the shape and atoms relaxed, the pressure changes by +2.29 and −2.16 GPa, which is a bulk modulus of 111 GPa. Each 1% of volume changes a by 0.08%, b by 0.40% and c by 0.52%.", "The r²SCAN gap changes by +48 meV when squeezed and by −49 meV when stretched, so dE/d ln V is −2.43 eV and dE/dP is 21.9 meV per GPa.", "The least direct gap changes by +56 meV when squeezed and by −57 meV when stretched, so its dE/d ln V is −2.81 eV and its dE/dP is 25.3 meV per GPa."]}, "run_times": {"this_property": ["r²SCAN relaxation in a fixed cell, 8 runs (16 atoms, 180 k-points): from 13 s (1 step) to 28 s (5 steps) on 16 vCPUs (AMD EPYC), summing to 2.8 min.", "r²SCAN single point with band energies, 3 runs (16 atoms, 48 k-points, bands at 46 k-points): 26 to 28 s each on 4 vCPUs (AMD EPYC), summing to 81 s.", "Together these used 49 vCPU-minutes."]}}